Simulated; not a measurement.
{"formula": "Ni3Sn", "space_group": "P6_3/mmc", "property": "surface energy and work function", "of": {"face": "(0 0 0 1)", "termination": "Ni3Sn, with Ni3Sn at 2.10 Å beneath it as cut"}, "method": {"name": "r²SCAN on a slab", "program": "dft", "known_error": "In our r²SCAN tests, work functions were 0.2 eV too low on average and up to 0.7 (37 faces of 16 crystals), and five elements' mean surface energies within 21% of measurement; compounds' are untested."}, "notes": ["The slab has no spin, so any moment that Ni would take up at the face is left out.", "The surface stress is rough: in our test on one face of a metal, it went from 0.8 to 1.9 N/m with the mesh and the thickness.", "The cut breaks 25.2 Ni–Ni (2.55 Å) and 25.2 Ni–Sn (2.63 Å) bonds per nm², for the two new faces together.", "The slab is bare and stoichiometric. A learned potential (PET-OMat) chose its cut and starting positions, from which r²SCAN relaxed it. A reconstruction may have been missed, and no other thickness was tried.", "The values leave out spin–orbit coupling."], "values": {"surface_energy_J_per_m2": 1.56, "work_function_eV": 4.78, "tensile_surface_stress_averaged_over_directions_N_per_m": 3.5, "outer_atoms_move_out_from_slab_middle_A": {"Ni": -0.08, "Sn": 0.18}}, "structure": {"cell": {"a": 5.245, "c": 4.207}, "sites": [["Ni", "6h", 0.8406, 0.6812, 0.25], ["Sn", "2c", "1/3", "2/3", 0.25]], "relaxed_in": "r²SCAN", "starting_structure": "a measured one from the Crystallography Open Database", "slab": {"atoms": 24, "thickness_A": 12.6, "surface_cell": {"a": 5.25, "b": 5.25, "gamma": 120.0}}}, "ground_state": {"method": "r²SCAN", "program": "dft", "energy_above_hull_meV_per_atom": 8, "magnetic_order": "none"}, "run_times": {"this_property": ["The learned potential PET-OMat, first guess at the structure, which DFT may not use (8 atoms): 7 s on 4 vCPUs (Intel Xeon).", "The learned potential PET-OMat, screening and relaxations of candidate slabs, 3 runs (at most 112 atoms): from 19 s (1 face) to 89 s (12 faces) on 16 vCPUs, summing to 2.5 min.", "r²SCAN relaxation in a fixed cell (24 atoms, 63 k-points, cell with vacuum, 4 steps): 2.6 min on 4 vCPUs (Intel Xeon Platinum 8488C).", "r²SCAN relaxation in a fixed cell, 2 runs (49 k-points, cell with vacuum, 4 steps): 12 s (24 atoms) and 30 s (32 atoms) on 16 vCPUs (AMD EPYC).", "r²SCAN single point, 4 runs: from 11 s (8 atoms, 1,936 k-points) to 2.6 min (24 atoms, 143 k-points, cell with vacuum) on 4 vCPUs, summing to 5.0 min.", "r²SCAN single point, 2 runs (121 k-points, cell with vacuum): 13 s (24 atoms) and 51 s (32 atoms) on 16 vCPUs (AMD EPYC).", "Together these used 98 vCPU-minutes.", "These runs were for 3 cuts of its faces together."]}}